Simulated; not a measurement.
{"formula": "Ge3TeSe2", "space_group": "Cmc2_1", "property": "electric field gradients and quadrupole couplings", "method": {"name": "r²SCAN+rVV10", "program": "dft", "known_error": "In our tests on 74 crystals, 83 quadrupole couplings of various elements lay typically 10% from the measured ones, and within 25% four times in five, though small ones can be far off."}, "notes": ["The gradients are for atoms at rest. Vzz is the tensor's principal value of largest size. A coupling is the size of eQVzz/h, for the isotope's tabulated quadrupole moment Q (Stone, IAEA, INDC(NDS)-0833, 2021). A site's number counts its element's sites in the structure's order.", "Spin–orbit coupling is left out, which can move the gradients at and beside Te. In our tests it moved some heavy elements' by next to nothing, and Bi's in Bi₂Se₃ by over half."], "caution": "The crystal's structure or ground state is in some doubt; see the notes after the results.", "values": {"sites": {"Ge1": {"Vzz_1e21_V_per_m2": -6.05, "asymmetry": 0.24, "Vzz_axis": "at 51° to its shortest bond (to Se)", "isotope": "73Ge", "quadrupole_coupling_size_MHz": 28.7, "highest_NQR_line_MHz": 4.75}, "Ge2": {"Vzz_1e21_V_per_m2": -6.95, "asymmetry": 0.74, "Vzz_axis": "at 55° to its shortest bond (to Se)", "isotope": "73Ge", "quadrupole_coupling_size_MHz": 33.0, "highest_NQR_line_MHz": 5.24}, "Te": {"Vzz_1e21_V_per_m2": -9.96, "asymmetry": 0.37}, "Se": {"Vzz_1e21_V_per_m2": -7.32, "asymmetry": 0.37}}}, "structure": {"cell": {"a": 11.154, "b": 11.047, "c": 5.984}, "sites": [["Ge", "4a", 0, 0.18, 0], ["Ge", "8b", 0.174, 0.3274, 0.4691], ["Te", "4a", 0, 0.1556, 0.5239], ["Se", "8b", 0.1665, 0.3332, 0.0278]], "relaxed_in": "r²SCAN+rVV10", "starting_structure": "a calculated one from the Alexandria database"}, "ground_state": {"method": "r²SCAN+rVV10", "program": "dft", "energy_above_hull_meV_per_atom": 149, "magnetic_order": "none"}, "notes_on_the_results": {"notes": ["By Löwdin's projections, Ge1's p orbital along the axis of Vzz holds 0.79 electrons, and the two across it 0.65 each on average; Ge2's p orbital along the axis of Vzz holds 0.80 electrons, and the two across it 0.62 each on average. These counts move charge from anions to cations, so they compare only between sites with like neighbours, and to about 0.03 electron. In our tests an imbalance of under 0.2 electron followed the gradient poorly.", "The remaining notes are on the crystal's structure and ground state.", "Another structure of this formula, one from OQMD in space group P3m1, lies 94 meV per atom below the crystal.", "In r²SCAN+rVV10, a gap as narrow as this crystal's is often half the real one, or less."]}, "run_times": {"this_property": ["r²SCAN+rVV10 single point with electric field gradients (12 atoms, 120 k-points): 40 s on 4 vCPUs (AMD EPYC).", "r²SCAN+rVV10 single point (12 atoms, 120 k-points): 57 s on 4 vCPUs (AMD EPYC).", "Together these used 6.5 vCPU-minutes."]}}